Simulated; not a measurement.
{"material": "amorphous SiO₂/largely crystalline HfO₂ with an oxide layer of 50% Mo and 50% Ti", "family": "dipole layers between amorphous silica and largely crystalline hafnia", "design": {"dopant": "Mo", "codopant": "Ti", "share": 50}, "added_cations_1e14_per_cm2": {"Mo": 3.63, "Ti": 3.63}, "method": "Learned potentials made this structure. NEP89 quenched the two films, and PET-MAD relaxed them, and then, with every mass set to 25 u, melted the middle of the stack at 5000 K, held it at 3200 K for 4.5 ps, cooled it to 1400 K in 9 ps and then to 100 K, and relaxed it. r²SCAN at 500 eV (PAW, Γ point, dipole correction) then relaxed it for up to 12 steps, towards 0.12 eV/Å. Atoms tagged 0 stayed where the potentials put them, and those tagged 2 moved as one body. The undoped stacks' and crystalline oxides' values were calculated beforehand in the DFT code, with the same PAW files. A threshold shift is the vacuum step of a blank, which is the same stack with a layer of HfO₂, less this stack's.", "check_against_measurements": "This method missed its check: for six elements, differences between mean shifts were 0.32 V off, where 0.25 was allowed and predicting no change gives 0.44. That supports a large change's direction, and not its size. The other quantities are unchecked. No measured shift was compared for Mo. Measured with Ti alone, in other stacks: about +0.25 V for 1 nm of its oxide (Maeng et al., Applied Physics Letters 96, 082905, 2010).", "limits": "There is no silicon channel, gate metal or fixed charge, and the layer was put at the interface by hand. The potentials have no explicit long-range electrostatics. PET-MAD's energies favour large dipoles more than r²SCAN's do, so it probably exaggerates differences between layers. The slab's free faces can set its gap. The melt's height is fixed by an assumed volume for each oxide, which the added thickness mostly repeats.", "note": "This is one small glass. Its step scatters from glass to glass by 0.6 to 1.2 V, depending on the layer, so only the mean of many is a prediction. A state's shares are as the DFT code divides it among the atoms, and another division would give other shares.", "zero_of_the_shifts": "The blank only adds HfO₂ to HfO₂, which should shift nothing, yet its vacuum step lies 0.26 ± 0.05 V from that of the stack with no layer, for an unknown cause. So the zero of these shifts is unsure by about that much, and those from the blank were mostly more negative than the measured ones.", "threshold_shift_of_all_cells_V": {"mean": -0.268, "standard_error": 0.067, "cells": 127, "mean_from_the_stack_with_no_layer": -0.002}, "r2SCAN": {"vacuum_step_hafnia_less_silica_eV": -1.29, "slab_gap_eV": 2.34, "highest_filled_state_shares": {"O": 0.95, "Si": 0.0, "Hf": 0.05, "Mo": 0.0, "Ti": 0.0}, "lowest_empty_state_shares": {"O": 0.36, "Si": 0.0, "Hf": 0.04, "Mo": 0.55, "Ti": 0.05}, "threshold_shift_V": 0.292, "largest_force_left_eV_per_angstrom": 0.11, "dopants": {"Mo": {"effective_coordination_number": 4.24, "oxygen_bond_angstrom": 1.808, "share_of_its_oxygens_on_Si": 0.12, "share_of_its_oxygens_on_Hf": 0.59}, "Ti": {"effective_coordination_number": 4.85, "oxygen_bond_angstrom": 1.915, "share_of_its_oxygens_on_Si": 0.06, "share_of_its_oxygens_on_Hf": 0.62}}, "Si_O_Si_bridges": 46, "oxygens_on_one_Si": 4, "O_O_bonds": 0}, "structure_from_the_learned_potentials": {"cell_angstrom": [10.5, 10.5, 30.0], "elements": "O O Si Si Si Si O Si O O O Si O O O O O O O O Si Si Si Si O O O O O O O Si O O O O O O Si O Si O O O Si Si Si Si O O Si Si Si O O O Si O O O O O O Si Si Si O O O O O O Hf O O O Hf O Hf O O Hf Hf O Hf O O O O Hf O Hf Hf O O O O O O O O O O O O O O O O Hf O O Hf Hf O Hf O O O O Hf Hf Hf O Hf Hf Hf Hf O O O O O O Hf O O O O Hf Hf O O Hf O Mo O Mo O Ti O O O O Ti O Mo O Ti O O O O Mo O Ti O O O O O O", "tags": "0100001111100111010100100100001000100110110110111110111110110001001100001121112222212221222111221122212121111112122221121212122112112221121121211111111111111111111111111111", "positions_angstrom": [[1.488, 1.186, 6.978], [3.661, 1.437, 9.946], [5.208, 3.607, 6.322], [2.001, 6.512, 8.543], [0.108, 1.765, 7.673], [2.524, 10.424, 6.752], [0.265, 3.721, 11.116], [8.042, 1.021, 11.932], [3.403, 3.326, 11.621], [3.854, 0.949, 12.598], [7.006, 2.249, 12.149], [10.142, 4.735, 7.972], [2.964, 9.984, 8.271], [9.494, 8.722, 10.5], [4.749, 9.616, 10.178], [5.638, 9.611, 12.731], [0.076, 7.246, 5.178], [6.842, 8.268, 10.714], [6.92, 10.474, 6.191], [4.2, 7.775, 11.721], [5.449, 0.636, 6.524], [6.545, 5.991, 6.464], [4.139, 4.736, 11.551], [3.738, 6.014, 6.187], [5.057, 3.62, 7.939], [6.6, 3.79, 9.984], [7.717, 6.801, 5.708], [5.443, 2.107, 5.845], [2.614, 6.814, 5.354], [1.752, 9.341, 5.82], [2.354, 7.166, 9.928], [5.653, 4.68, 9.002], [9.348, 0.839, 7.163], [1.266, 7.563, 7.547], [7.641, 0.203, 10.606], [9.539, 5.99, 7.152], [3.376, 6.123, 7.772], [4.839, 8.332, 18.152], [9.561, 4.764, 10.825], [9.103, 8.836, 6.293], [4.463, 10.353, 13.613], [0.18, 1.737, 9.289], [10.342, 3.314, 7.192], [8.157, 10.466, 13.183], [6.86, 3.778, 11.586], [9.23, 7.217, 6.108], [3.145, 1.77, 11.439], [5.412, 8.78, 11.358], [4.516, 5.234, 10.034], [9.167, 4.548, 9.262], [0.267, 2.121, 10.866], [4.172, 0.146, 9.15], [2.703, 7.198, 11.5], [8.285, 4.524, 11.795], [10.101, 6.249, 11.09], [1.325, 7.949, 12.024], [10.239, 7.754, 11.606], [7.96, 9.428, 8.388], [1.569, 1.454, 11.509], [9.529, 1.561, 11.709], [6.523, 4.466, 5.896], [3.907, 4.44, 5.759], [3.986, 0.092, 6.005], [7.997, 9.236, 10.008], [1.427, 7.761, 5.93], [8.323, 10.082, 6.961], [2.126, 4.876, 17.272], [2.971, 5.719, 12.122], [5.176, 6.732, 5.997], [1.083, 5.178, 8.583], [6.45, 5.825, 8.114], [5.37, 0.556, 8.144], [7.772, 2.158, 20.839], [0.974, 7.165, 15.467], [7.497, 4.216, 22.999], [0.81, 2.753, 16.286], [5.837, 9.653, 19.427], [9.251, 0.661, 17.942], [7.498, 7.997, 24.378], [0.503, 6.751, 22.797], [3.998, 4.222, 23.009], [5.748, 5.333, 23.282], [3.996, 8.0, 24.384], [10.484, 4.841, 18.738], [5.748, 0.089, 23.291], [0.498, 4.221, 23.008], [9.247, 1.452, 24.771], [9.672, 2.894, 20.65], [2.247, 1.456, 24.778], [3.997, 2.752, 24.402], [5.748, 1.454, 24.768], [0.517, 4.577, 20.715], [7.581, 6.777, 20.703], [2.394, 0.445, 21.153], [2.248, 9.149, 24.815], [2.248, 3.901, 24.822], [0.997, 10.427, 16.544], [7.342, 0.746, 19.482], [9.244, 3.897, 24.82], [0.5, 9.475, 22.998], [3.99, 1.503, 22.815], [3.16, 8.466, 20.245], [2.246, 6.706, 24.762], [4.336, 5.954, 18.907], [7.496, 1.499, 22.813], [5.732, 2.802, 20.667], [5.729, 2.483, 17.614], [5.792, 5.45, 21.023], [7.529, 8.7, 18.576], [5.522, 4.2, 19.043], [3.405, 2.36, 16.504], [3.986, 6.751, 22.798], [0.687, 6.518, 17.242], [0.5, 7.999, 24.383], [5.75, 9.144, 24.81], [2.248, 0.094, 23.296], [7.498, 9.471, 22.992], [4.174, 0.45, 19.008], [9.263, 0.436, 21.1], [3.996, 9.476, 22.999], [2.55, 9.571, 18.796], [0.498, 2.752, 24.403], [4.027, 1.665, 20.709], [9.249, 6.702, 24.75], [0.644, 1.373, 20.633], [9.248, 5.332, 23.282], [2.247, 5.339, 23.287], [4.03, 6.803, 20.705], [5.476, 0.221, 21.186], [5.751, 3.898, 24.821], [7.645, 5.995, 18.708], [0.537, 9.546, 14.274], [5.746, 6.704, 24.749], [0.499, 1.504, 22.816], [7.498, 2.75, 24.399], [2.259, 5.638, 21.089], [9.183, 5.435, 21.199], [9.246, 9.142, 24.808], [9.178, 5.822, 16.711], [9.256, 9.521, 19.452], [9.249, 0.088, 23.291], [0.703, 10.05, 19.451], [7.496, 6.745, 22.795], [2.204, 8.762, 15.607], [8.668, 8.669, 15.63], [10.347, 1.262, 16.581], [8.685, 2.918, 16.971], [2.361, 3.15, 17.648], [1.796, 3.016, 20.893], [8.827, 4.478, 17.976], [9.427, 0.856, 15.151], [5.6, 4.548, 12.294], [9.349, 8.01, 12.968], [5.064, 0.642, 14.902], [4.748, 0.82, 16.676], [3.334, 9.31, 14.084], [9.311, 9.397, 14.2], [7.557, 3.449, 19.111], [8.161, 7.384, 17.392], [5.884, 8.001, 20.625], [6.391, 0.162, 17.23], [3.646, 3.242, 19.046], [8.895, 8.212, 20.821], [4.965, 6.796, 17.117], [9.859, 7.91, 18.088], [7.349, 1.71, 17.791], [1.989, 8.004, 17.674], [3.431, 10.037, 16.799], [3.753, 7.129, 15.9], [6.537, 7.328, 16.391], [5.495, 5.034, 17.083], [1.324, 1.941, 18.575]]}, "structure_after_r2SCAN": {"cell_angstrom": [10.5, 10.5, 30.0], "elements": "O O Si Si Si Si O Si O O O Si O O O O O O O O Si Si Si Si O O O O O O O Si O O O O O O Si O Si O O O Si Si Si Si O O Si Si Si O O O Si O O O O O O Si Si Si O O O O O O Hf O O O Hf O Hf O O Hf Hf O Hf O O O O Hf O Hf Hf O O O O O O O O O O O O O O O O Hf O O Hf Hf O Hf O O O O Hf Hf Hf O Hf Hf Hf Hf O O O O O O Hf O O O O Hf Hf O O Hf O Mo O Mo O Ti O O O O Ti O Mo O Ti O O O O Mo O Ti O O O O O O", "tags": "0100001111100111010100100100001000100110110110111110111110110001001100001121112222212221222111221122212121111112122221121212122112112221121121211111111111111111111111111111", "positions_angstrom": [[1.488, 1.186, 6.978], [3.653, 1.444, 9.932], [5.208, 3.607, 6.322], [2.001, 6.512, 8.543], [0.108, 1.765, 7.673], [2.524, 10.424, 6.752], [0.302, 3.764, 11.101], [8.077, 1.06, 11.938], [3.436, 3.343, 11.624], [3.911, 0.972, 12.571], [7.017, 2.27, 12.131], [10.142, 4.735, 7.972], [2.964, 9.984, 8.271], [9.529, 8.727, 10.482], [4.774, 9.636, 10.183], [5.728, 9.656, 12.709], [0.076, 7.246, 5.178], [6.87, 8.272, 10.697], [6.92, 10.474, 6.191], [4.239, 7.804, 11.721], [5.449, 0.636, 6.524], [6.545, 5.991, 6.464], [4.162, 4.754, 11.554], [3.738, 6.014, 6.187], [5.057, 3.62, 7.939], [6.616, 3.804, 9.979], [7.717, 6.801, 5.708], [5.443, 2.107, 5.845], [2.614, 6.814, 5.354], [1.752, 9.341, 5.82], [2.37, 7.16, 9.928], [5.653, 4.68, 9.002], [9.348, 0.839, 7.163], [1.266, 7.563, 7.547], [7.688, 0.2, 10.633], [9.539, 5.99, 7.152], [3.376, 6.123, 7.772], [5.037, 8.507, 18.148], [9.587, 4.804, 10.84], [9.103, 8.836, 6.293], [4.588, 10.434, 13.601], [0.204, 1.757, 9.287], [10.342, 3.314, 7.192], [8.227, 10.587, 13.243], [6.879, 3.802, 11.58], [9.23, 7.217, 6.108], [3.172, 1.79, 11.431], [5.454, 8.805, 11.354], [4.521, 5.239, 10.03], [9.18, 4.595, 9.279], [0.301, 2.163, 10.857], [4.172, 0.146, 9.15], [2.743, 7.222, 11.494], [8.306, 4.538, 11.796], [10.113, 6.286, 11.165], [1.379, 7.997, 12.008], [10.285, 7.809, 11.625], [7.96, 9.428, 8.388], [1.592, 1.49, 11.521], [9.552, 1.613, 11.686], [6.523, 4.466, 5.896], [3.907, 4.44, 5.759], [3.986, 0.092, 6.005], [8.027, 9.241, 10.008], [1.427, 7.761, 5.93], [8.323, 10.082, 6.961], [2.33, 5.062, 17.305], [3.008, 5.75, 12.129], [5.176, 6.732, 5.997], [1.083, 5.178, 8.583], [6.45, 5.825, 8.114], [5.37, 0.556, 8.144], [7.959, 2.33, 20.835], [1.163, 7.311, 15.508], [7.695, 4.414, 23.012], [0.944, 3.001, 16.355], [6.009, 9.826, 19.453], [9.452, 0.89, 17.95], [7.696, 8.195, 24.391], [0.7, 6.949, 22.809], [4.195, 4.42, 23.021], [5.946, 5.531, 23.295], [4.194, 8.198, 24.397], [10.659, 5.012, 18.754], [5.946, 0.287, 23.304], [0.696, 4.419, 23.021], [9.445, 1.65, 24.784], [9.857, 3.085, 20.671], [2.444, 1.654, 24.791], [4.195, 2.95, 24.415], [5.946, 1.652, 24.781], [0.72, 4.766, 20.732], [7.79, 6.946, 20.721], [2.583, 0.636, 21.152], [2.446, 9.347, 24.828], [2.445, 4.099, 24.834], [1.186, 10.645, 16.535], [7.514, 0.918, 19.469], [9.442, 4.095, 24.833], [0.698, 9.673, 23.011], [4.188, 1.701, 22.828], [3.382, 8.673, 20.225], [2.444, 6.904, 24.774], [4.519, 6.137, 18.924], [7.694, 1.697, 22.826], [5.919, 2.982, 20.674], [5.888, 2.661, 17.643], [5.984, 5.636, 21.035], [7.704, 8.921, 18.546], [5.705, 4.392, 19.064], [3.598, 2.553, 16.503], [4.183, 6.949, 22.811], [0.878, 6.695, 17.284], [0.697, 8.197, 24.396], [5.948, 9.342, 24.823], [2.446, 0.292, 23.309], [7.696, 9.669, 23.005], [4.382, 0.638, 19.02], [9.438, 0.63, 21.104], [4.194, 9.674, 23.011], [2.72, 9.801, 18.816], [0.695, 2.95, 24.416], [4.219, 1.85, 20.72], [9.447, 6.9, 24.763], [0.822, 1.56, 20.644], [9.445, 5.53, 23.295], [2.445, 5.537, 23.3], [4.227, 7.004, 20.72], [5.678, 0.411, 21.203], [5.948, 4.096, 24.834], [7.856, 6.193, 18.722], [0.712, 9.701, 14.275], [5.944, 6.902, 24.762], [0.697, 1.702, 22.828], [7.695, 2.948, 24.412], [2.455, 5.84, 21.093], [9.38, 5.636, 21.211], [9.444, 9.34, 24.821], [9.376, 6.012, 16.724], [9.422, 9.712, 19.45], [9.447, 0.286, 23.304], [0.867, 10.23, 19.47], [7.694, 6.943, 22.807], [2.342, 8.936, 15.636], [8.888, 8.848, 15.667], [10.524, 1.465, 16.572], [8.816, 3.114, 16.954], [2.548, 3.325, 17.655], [1.986, 3.202, 20.898], [9.005, 4.671, 17.968], [9.637, 1.033, 15.123], [5.626, 4.579, 12.288], [9.468, 8.173, 13.002], [5.201, 0.779, 14.852], [4.92, 0.997, 16.644], [3.491, 9.386, 14.116], [9.477, 9.58, 14.223], [7.751, 3.632, 19.126], [8.348, 7.577, 17.396], [6.084, 8.177, 20.628], [6.582, 0.374, 17.172], [3.821, 3.44, 19.051], [9.053, 8.42, 20.824], [5.153, 6.969, 17.138], [10.029, 8.089, 18.119], [7.511, 1.91, 17.783], [2.127, 8.226, 17.71], [3.61, 10.222, 16.811], [3.926, 7.275, 15.942], [6.728, 7.502, 16.411], [5.727, 5.211, 17.127], [1.556, 2.084, 18.6]]}, "run_times": ["melt and quench of 2 cells with the learned potential PET-MAD, 64 runs (172 atoms): 2,129 to 6,232 s each on 4 vCPUs (AMD EPYC, Intel Xeon).", "r²SCAN relaxation, 128 runs (172 atoms): 163 to 1,168 s each on 16 vCPUs (AMD EPYC, Intel Xeon).", "HSE06 single point, 4 runs (172 atoms): 788 to 1,011 s each on 16 vCPUs (AMD EPYC)."]}